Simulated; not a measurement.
{"formula": "CaLaGaO4", "space_group": "Pnma", "property": "Seebeck coefficient against doping and temperature", "of": {"carriers": "electrons"}, "method": {"name": "Boltzmann equation at a constant relaxation time, on r²SCAN's bands with spin–orbit coupling", "program": "The DFT code and BoltzTraP2 26.3.1", "known_error": "In our only tests with gaps over 1 eV in r²SCAN, on three oxides and TiCoSb, whose gaps reach 2.2 eV, it fell short of all 14 measured coefficients, typically by a third. Our checks add no k-points between the lines that a note describes, so a value can occasionally be off by several times what they show, above all where many bands cross near an edge, as in a supercell."}, "notes": ["Each mass is that of one parabolic band with as many electrons and the same conductivity or Seebeck coefficient.", "The values without an axis are for grains of all orientations side by side.", "While one sign of carrier conducts, the coefficient depends on how the relaxation time changes with energy, and not on its length. The second set of values has scattering in proportion to the density of states, which in doped crystals missed measurements by more, nearly always falling short, and sometimes had the wrong sign.", "The highest power factor is sought among the dopings of 10¹⁷ to 10²¹ per cm³ that give the coefficient the carriers' own sign, and leave the Fermi level within 0.5 eV of the gap.", "Doping only moves the Fermi level in the static crystal's bands, which is crude at 10²¹ per cm³. Phonon drag and polarons are left out, and whether the crystal can be so doped or so heated isn't calculated.", "The remaining notes are on the crystal's structure and ground state.", "A measured crystal that otherwise matches it is reported with a distortion to a lower symmetry, which the calculated one lacks.", "The gap in r²SCAN is typically 20 to 30% too narrow, by our tests."], "caution": "The crystal's structure or ground state is in some doubt; see the notes after the results.", "values": {"net_doping_per_cm3": [1e+18, 1e+19, 1e+20, 1e+21], "seebeck_coefficient_microvolt_per_K": {"300 K": [-400, -210, -68, null], "600 K": [-492, -296, -123, null], "900 K": [-546, -349, -166, null]}, "seebeck_coefficient_with_scattering_by_density_of_states_microvolt_per_K": {"300 K": [-355, -168, -43, null], "600 K": [-443, -248, -84, null], "900 K": [-494, -298, -120, null]}, "seebeck_coefficient_by_axis_microvolt_per_K": {"a": {"300 K": [null, null, -68, null], "600 K": [-491, -296, -123, null], "900 K": [-546, -349, -166, null]}, "b": {"300 K": [-401, -211, -68, null], "600 K": [-493, -297, -124, null], "900 K": [-547, -350, -167, null]}, "c": {"300 K": [-400, -210, -67, null], "600 K": [-491, -295, -122, null], "900 K": [-544, -348, -164, null]}}, "conductivity_over_relaxation_time_1e18_per_ohm_m_s": {"300 K": [0.057, 0.56, 5.3, null], "600 K": [0.054, 0.54, 5.2, null], "900 K": [0.052, 0.52, 5.0, null]}, "conductivity_over_relaxation_time_by_axis_1e18_per_ohm_m_s": {"a": {"300 K": [null, null, 5.5, null], "600 K": [0.056, 0.56, 5.3, null], "900 K": [0.054, 0.54, 5.2, null]}, "b": {"300 K": [0.054, 0.54, 5.1, null], "600 K": [0.052, 0.52, 5.0, null], "900 K": [0.051, 0.5, 4.9, null]}, "c": {"300 K": [0.058, 0.57, 5.4, null], "600 K": [0.055, 0.55, 5.2, null], "900 K": [0.053, 0.53, 5.1, null]}}, "fermi_level_above_the_conduction_band_bottom_eV": {"300 K": [-0.05, 0.01, 0.15, null], "600 K": [-0.17, -0.04, 0.14, null], "900 K": [-0.3, -0.11, 0.11, null]}, "conductivity_mass_in_electron_masses": {"300 K": [0.5, 0.5, 0.53, null], "600 K": [0.52, 0.52, 0.54, null], "900 K": [0.54, 0.54, 0.56, null]}, "seebeck_mass_in_electron_masses": {"300 K": [0.48, 0.49, 0.5, null], "600 K": [0.49, 0.49, 0.5, null], "900 K": [0.5, 0.5, 0.51, null]}, "highest_power_factor_over_relaxation_time_1e10_W_per_m_K2_s": {"300 K": 2.9, "600 K": 7.9, "900 K": 14}, "doping_at_that_power_factor_per_cm3": {"300 K": 3e+19, "600 K": 8e+19, "900 K": 2e+20}, "seebeck_coefficient_at_that_power_factor_microvolt_per_K": {"300 K": -128, "600 K": -135, "900 K": -135}, "gap_of_these_bands_eV": 4.07}, "structure": {"cell": {"a": 11.805, "b": 6.864, "c": 5.343}, "sites": [["Ca", "4a", 0, 0, 0], ["La", "4c", 0.2201, 0.25, 0.4874], ["Ga", "4c", 0.4107, 0.25, 0.9315], ["O", "4c", 0.0521, 0.25, 0.7263], ["O", "4c", 0.4098, 0.25, 0.271], ["O", "8d", 0.1611, 0.54, 0.2704]], "relaxed_in": "r²SCAN", "starting_structure": "a measured one from the Crystallography Open Database"}, "ground_state": {"method": "r²SCAN", "program": "dft", "energy_above_hull_meV_per_atom": 0, "magnetic_order": "none"}, "notes_on_the_results": {"notes": ["The bands have a gap of 4.07 eV, against a gap of 4.07 eV without spin–orbit coupling. r²SCAN puts empty f bands too low and filled ones too high, so these results would be unreliable if the narrow f bands of La lay near a band edge, which this calculation doesn't tell.", "Within 0.3 eV of their bottom, the conduction bands have minima at Γ (one valley).", "The sums count the calculated bands' states within 1.2 eV of the band edges, with BoltzTraP2's limit on the Fermi function's argument (fd._FD_XMAX) set to 60. For the second set, our script finds the mean squared velocity at each energy in bins of 0.005 meV, on up to eight randomly shifted k-meshes.", "BoltzTraP2 interpolated the bands from 216 k-points that symmetry leaves distinct, and misses further points near the edges by about 2 meV. The crystal's lattice planes lie up to 11.8 Å apart, so each k-point near a band edge was put on a line of 12 across the zone, at right angles to those planes. As a check, the sums were repeated with lines of half as many, and with a Fourier series that is smoother from one line to the next, each time with other random shifts. That changes the given tables of Seebeck coefficients and conductivities by 4% or less, with a coefficient's size taken as at least 86 μV/K and at most 500. Any that it changes by over 5%, or doesn't give, is null, as is an axis's coefficient wherever its conductivity is. So is any mass or power factor that rests on one, or itself changes by over 10%, or whose best doping isn't settled.", "A Seebeck coefficient is also null where the Fermi level would lie over 0.5 eV beyond the gap, which wasn't calculated.", "The remaining notes are on the crystal's structure and ground state.", "The crystal's relaxation began in space group Pna2_1 with 28 atoms in the primitive cell, and ended within 0.03 Å of the higher symmetry of space group Pnma.", "Learned potentials relaxed some other structures of this formula and put them higher, and DFT didn't calculate them, so one may still be lower."]}, "run_times": {"this_property": ["r²SCAN+SOC single point with band energies, 3 runs (28 atoms, 24 k-points): from 48 s (bands at 13 k-points) to 2.3 min (bands at 84 k-points) on 16 vCPUs (AMD EPYC), summing to 4.1 min.", "r²SCAN+SOC single point with band energies (28 atoms, 24 k-points, bands at 133 k-points): 7.1 min on 16 vCPUs (Intel Xeon).", "BoltzTraP2, band interpolation and Boltzmann transport, 3 runs (28 atoms, 28 bands): from 26 s to 31 s (both of those: 216 irreducible k-points) on 4 vCPUs (AMD EPYC), summing to 86 s.", "BoltzTraP2, band interpolation and search for valleys (28 atoms, 28 bands, 89 irreducible k-points): 2 s on 4 vCPUs (AMD EPYC).", "Together these used 3.1 vCPU-hours."]}}